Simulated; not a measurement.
{"formula": "Ca2Rh3PdSn4", "space_group": "P-4m2", "property": "electric field gradients and quadrupole couplings", "method": {"name": "r²SCAN", "program": "our DFT code", "known_error": "In our tests on 74 crystals, 83 quadrupole couplings of various elements lay typically 10% from the measured ones, and within 25% four times in five, though small ones can be far off."}, "notes": ["The gradients are for atoms at rest. Vzz is the tensor's principal value of largest size. A coupling is the size of eQVzz/h, for the isotope's tabulated quadrupole moment Q (Stone, IAEA, INDC(NDS)-0833, 2021). A site's number counts its element's sites in the structure's order.", "Spin–orbit coupling is left out, which can move the gradients at and beside Sn. In our tests it moved some heavy elements' by next to nothing, and Bi's in Bi₂Se₃ by over half.", "The gradient at Pd is what is left of large parts that cancel. In our repeats of gradients over 0.3 × 10²¹ V/m² that passed our other checks, our DFT code's and VASP's sizes differed by over a quarter at 3 of 36 sites of Pd and 12 of 55 of Pt."], "caution": "Some of these results are doubtful; see the notes after them.", "structure": {"cell": {"a": 4.509, "c": 10.624}, "sites": [["Ca", "2g", 0, 0.5, 0.2461], ["Rh", "1a", 0, 0, 0], ["Rh", "2g", 0, 0.5, 0.6301], ["Pd", "1b", 0.5, 0.5, 0], ["Sn", "1c", 0.5, 0.5, 0.5], ["Sn", "1d", 0, 0, 0.5], ["Sn", "2g", 0, 0.5, 0.8719]], "relaxed_in": "r²SCAN", "starting_structure": "a calculated one from the Alexandria database"}, "values": {"sites": {"Ca": {"Vzz_1e21_V_per_m2": 0.85, "asymmetry": 0.38, "Vzz_axis": "along c", "isotope": "43Ca", "quadrupole_coupling_size_MHz": 0.837, "highest_NQR_line_MHz": 0.177}, "Rh1": {"Vzz_1e21_V_per_m2": null}, "Rh2": {"Vzz_1e21_V_per_m2": -1.11, "asymmetry": 0.04}, "Pd": {"Vzz_1e21_V_per_m2": 5.92, "asymmetry": 0.0, "isotope": "105Pd", "quadrupole_coupling_size_MHz": 94.5, "highest_NQR_line_MHz": 28.4}, "Sn1": {"Vzz_1e21_V_per_m2": -6.77, "asymmetry": 0.0}, "Sn2": {"Vzz_1e21_V_per_m2": -7.98, "asymmetry": 0.0}, "Sn3": {"Vzz_1e21_V_per_m2": 6.9, "asymmetry": 0.97}}}, "ground_state": {"method": "r²SCAN", "program": "our DFT code", "energy_above_hull_meV_per_atom": 29, "magnetic_order": "none"}, "notes_on_the_results": {"notes": ["In 10²¹ V/m², Vzz comes out as −0.34 (asymmetry 0.00) at Rh1. That isn't given as a value, since it changes much with the k-points.", "At Rh2, Pd, Sn1, Sn2 and Sn3, a coarser mesh of k-points may change the gradient by up to a quarter, or by 0.04 × 10²¹ V/m² where it is small.", "Where the asymmetry is near 1, Vzz's sign and axis say little."]}, "run_times": {"this_property": ["Our DFT code, r²SCAN single point with electric field gradients (10 atoms, 1,960 k-points): 35 s on 16 vCPUs (AMD EPYC).", "Our DFT code, r²SCAN single point with electric field gradients (10 atoms, 864 k-points): 49 s on 4 vCPUs (AMD EPYC).", "Together these used 13 vCPU-minutes."]}}